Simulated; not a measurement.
{"formula": "MgIr2Ge2", "space_group": "P4/nmm", "property": "relaxed structure and formation energy", "method": {"name": "r²SCAN", "program": "our DFT code", "known_error": "On alloys and other crystals with few anions or none in our tests, it missed measured formation enthalpies by 0.05 eV per atom and volumes by 1.5% on average. Its competing phases and elements may have used any of our builds. Put on one zero, their energies agreed within 0.13 meV per atom in nine of ten, but about one magnetic run in fifty ended in another state."}, "notes": ["A learned potential took the relaxation's first steps, and DFT finished it. No distortion of lower symmetry was looked for, except any that an order of spins or orbitals brings, so the crystal may be unstable against one.", "The values with spin–orbit coupling rest on a further run, with no atom moved. All the others leave it out. In our tests on six compounds, our DFT code and VASP differed by 0.01 eV per atom on average in the coupling's effect on the formation energy.", "The hull is built from a list of measured and predicted phases of these elements, in the same method. Most of those were relaxed by a learned potential and then loosely by DFT, which in a few left the potential's cell as it was.", "In our tests the cohesive energies of 22 transition metals missed by 0.4 eV per atom on average, and a compound carries its elements' errors in proportion.", "The states at the Fermi level are averaged over about 0.1 eV.", "A label such as Ir1 counts that element's sites, in the structure's order.", "The formation energy is relative to hcp Mg, fcc Ir and diamond Ge."], "values": {"formation_energy_eV_per_atom": -0.382, "energy_above_hull_meV_per_atom": 79, "cohesive_energy_eV_per_atom": 5.13, "band_gap_eV": 0.0, "states_at_fermi_level_per_eV_per_atom": 0.31, "unenhanced_sommerfeld_coefficient_mJ_per_K2_per_mol_of_atoms": 0.73, "density_g_per_cm3": 10.84, "volume_Å3_per_atom": 16.98, "magnetic_order": "none", "formation_energy_with_spin_orbit_eV_per_atom": -0.363, "band_gap_with_spin_orbit_eV": 0.0, "states_at_fermi_level_with_spin_orbit_per_eV_per_atom": 0.3, "dimensions_of_bonding": 3, "is_polar": false, "nearest_neighbours_Å": {"Ir–Ge": 2.42, "Mg–Ge": 3.03}, "neighbours": {"Mg": "8 Ge (4 at 3.03 and 4 at 3.44 Å) and 8 Ir (4 at 3.13 and 4 at 3.19 Å) [1 more Ge at 3.90 Å]", "Ir1": "4 Ge at 2.45 Å, 4 Ir at 2.83 Å and 4 Mg at 3.19 Å", "Ir2": "5 Ge (1 at 2.42 and 4 at 2.48 Å) and 4 Mg at 3.13 Å", "Ge1": "4 Ir at 2.48 Å, 4 Ge at 2.83 Å and 4 Mg at 3.44 Å", "Ge2": "5 Ir (1 at 2.42 and 4 at 2.45 Å) and 4 Mg at 3.03 Å"}, "lowest_mixture_of_other_formulas": [{"formula": "Mg4Ir7Ge6", "space_group": "Im-3m", "share_of_atoms": 0.486, "formation_energy_eV_per_atom": -0.48, "structure_is_from": "Alexandria"}, {"formula": "Ir4Ge5", "space_group": "P-4c2", "share_of_atoms": 0.257, "formation_energy_eV_per_atom": -0.355, "structure_is_from": "the Materials Project"}, {"formula": "MgIrGe", "space_group": "Pnma", "share_of_atoms": 0.257, "formation_energy_eV_per_atom": -0.531, "structure_is_from": "OQMD"}], "energy_above_that_mixture_meV_per_atom": 79}, "structure": {"origin_choice": 2, "cell": {"a": 4.007, "c": 10.575}, "sites": [["Mg", "2c", 0.25, 0.25, 0.2353], ["Ir", "2a", 0.75, 0.25, 0], ["Ir", "2c", 0.25, 0.25, 0.6382], ["Ge", "2b", 0.75, 0.25, 0.5], ["Ge", "2c", 0.25, 0.25, 0.8668]], "relaxed_in": "r²SCAN", "before_relaxation": {"source": "a calculated one from the Alexandria database", "space_group": "P4/nmm", "origin_choice": 2, "cell": {"a": 4.053, "c": 10.637}, "sites": [["Mg", "2c", 0.25, 0.25, 0.2389], ["Ir", "2a", 0.75, 0.25, 0], ["Ir", "2c", 0.25, 0.25, 0.6386], ["Ge", "2b", 0.75, 0.25, 0.5], ["Ge", "2c", 0.25, 0.25, 0.8675]]}}, "notes_on_the_results": {"notes": ["Another structure of this formula, one built by analogy with a form of CaIr₂Ge₂, in space group I4/mmm, lies 35 meV per atom above the crystal.", "No lower state came from starting with parallel or opposed spins."]}, "run_times": {"relaxation_and_ground_state": ["The learned potential PET-MAD, first guess at the structure, which DFT may not use (10 atoms): 10 s on 4 vCPUs (Intel Xeon).", "Our DFT code, r²SCAN single point, 10 runs: from 10 s (10 atoms, 216 k-points, light settings) to 46 s (20 atoms, 98 k-points, spin-polarised, light settings) on 4 vCPUs (Intel Xeon), summing to 3.6 min.", "Our DFT code, r²SCAN single point, 2 runs (20 atoms, 108 k-points, spin-polarised, light settings): 15 to 18 s each on 16 vCPUs.", "Our DFT code, r²SCAN relaxation (10 atoms, 256 k-points, 6 steps): 9 s on 16 vCPUs (Intel Xeon).", "Our DFT code, r²SCAN single point with band energies (10 atoms, 256 k-points, bands at 126 k-points): 11 s on 16 vCPUs (AMD EPYC).", "Our DFT code, r²SCAN single point with density of states (10 atoms, 147 k-points, 1,176-point k-mesh for the density of states): 10 s on 4 vCPUs (Intel Xeon).", "Our DFT code, r²SCAN+SOC single point with density of states (10 atoms, 147 k-points, 1,176-point k-mesh for the density of states): 13 s on 16 vCPUs (AMD EPYC).", "Together these used 33 vCPU-minutes."]}}